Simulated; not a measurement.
{"formula": "AgAuSn4", "space_group": "I-4m2", "property": "Bader charges", "method": {"name": "r²SCAN, with Bader's analysis of the density", "program": "our DFT code", "known_error": "In our tests on over 100 crystals, our DFT code's and VASP's mean charges of an element differed by 0.01 e in the median, and by about 0.3 e at most, in perchlorates, where our DFT code's match a calculation with all the electrons."}, "notes": ["Sites are numbered by element in the order of the structure's list, and are given only where an element's atoms differ by 0.05 e or more.", "A Bader charge is not an oxidation state: in a salt it's usually smaller, and in an alloy it also counts how the atoms share the space.", "Our own script averages the atoms' charges, and gives any maximum of the density on a bond between two like atoms of a non-metal or metalloid to those atoms.", "Electrons between the atoms, as in an electride, count as an atom's unless the density has a maximum there.", "The values leave out spin–orbit coupling.", "The remaining notes are on the crystal's structure and ground state.", "r²SCAN puts grey tin, the reference for Sn, about 0.1 eV per atom too far below white tin, the metal (against the real difference in Mehl et al., arXiv:2010.07168). So a metal's formation energy can be about 0.1 eV too high for each Sn atom, as our fit to measured intermetallics also finds, with a wide scatter. That changes its energy above the hull only where elemental Sn is a competing phase."], "values": {"mean_charges_e": {"Ag": -0.3, "Au": -0.77, "Sn": 0.27}, "charges_of_unlike_sites_e": {"Sn1": 0.3, "Sn2": 0.23}, "mean_basin_volumes_Å3": {"Ag": 21.6, "Au": 25.4, "Sn": 24.6}}, "structure": {"cell": {"a": 5.713, "c": 8.906}, "sites": [["Ag", "2a", 0, 0, 0], ["Au", "2c", 0, 0.5, 0.25], ["Sn", "4e", 0, 0, 0.3157], ["Sn", "4f", 0, 0.5, 0.5634]], "relaxed_in": "r²SCAN", "starting_structure": "a calculated one from the Alexandria database"}, "ground_state": {"method": "r²SCAN", "program": "our DFT code", "energy_above_hull_meV_per_atom": 152, "magnetic_order": "none"}, "run_times": {"this_property": ["Our DFT code, r²SCAN single point with Bader charges (6 atoms, 600 k-points): 25 s on 4 vCPUs (Intel Xeon)."]}}